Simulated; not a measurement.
{"material": "monolayer WSe₂ on TaSe₂", "family": "contacts to monolayer semiconductors", "design": {"channel": "WSe2", "contact": "TaSe2", "face": null}, "system": "monolayer WSe₂ on TaSe₂", "channel": "WSe₂", "contact": "TaSe₂", "contact_structure": "2H", "contact_face": "(0001)", "method": "One unstrained sheet on a slab of the contact, relaxed in r²SCAN+rVV10 by our DFT code, with 0.1 eV of Gaussian smearing, from a structure that the learned potential PET-MAD had chosen and relaxed. The free sheet's HSE06 band edges, with spin–orbit shifts from r²SCAN in VASP, are placed by the electrostatic potential at the sheet's innermost atoms. The values are the cells' weighted mean.", "check_against_measurements": {"summary": "Against published spectra of 18 monolayers on clean conductors (such as those of Bruix et al.), hole barriers were 0.20 eV off (root mean square, and 0.64 at worst), and the change from one channel to another 0.13 eV off, while three monolayer transistors' electron barriers (Xing et al. and Liu et al.) were 0.16 to 0.63 eV under the calculated ones. The change from one contact to another is much less sure: in those spectra it was 0.23 eV off, no better than predicting no change (0.20), and in devices, mostly of thicker flakes that were calculated as one sheet, it was 0.34 eV off against 0.42, a gain that rests on one laboratory's series, with only 5 of 14 large calculated changes measured at half their size or more. One more measured contact gave no result, as its relaxation didn't settle. A later comparison, with one spectrum each of MoSSe, WSSe, PtTe₂, phosphorene, arsenene and PbI₂ (such as that of Sakano et al.), was worse: their hole barriers were 0.38 eV off (0.73 for phosphorene), and a change of channel 0.41 eV, against 0.73 for predicting none. Beyond those, only the dichalcogenides of Mo and W, PtSe₂, InSe and GaSe were compared. The other properties, the metallic compounds and most of the other contacts weren't.", "properties": {"electron barrier": {"bar": "missed, with an error of 0.23 eV in a change of contact in spectra, against 0.20 for predicting no change, though it met the bar in devices and, over all the spectra, for a change of channel", "least_change_taken_as_resolved": "0.45 eV"}, "hole barrier": {"bar": "missed, with an error of 0.23 eV in a change of contact in spectra, against 0.20 for predicting no change, though it met the bar in devices and, over all the spectra, for a change of channel", "least_change_taken_as_resolved": "0.45 eV"}}, "failed": {"a barrier's change between two contacts, against spectra": "an error in a change of 0.23 eV, against a bar of 0.40 and 0.20 for predicting no change, though it beat that against devices"}}, "limits": "This is an ideal, clean and static contact to an undoped sheet, unlike a metal that is evaporated straight onto one. The free sheet's edges are moved rigidly, which leaves out the contact's screening of the gap and the mixing of their states. Barriers read from transistors can be far lower. Only pure Fe, Co and Ni have spin, and no charge density wave is looked for, though a contact's free top layer can relax into one. The sheet can shift one thin slab's work function by up to about 0.3 eV.", "definitions": "The electron barrier is the sheet's conduction edge less the Fermi level, and the hole barrier the Fermi level less its valence edge. The spacing is between the two facing planes of atoms. The work of separation parts the two without letting either relax.", "free_sheet": {"structure": "2H", "lattice_A": [3.299, 3.299], "ionisation_energy_eV": 5.229, "electron_affinity_eV": 3.48}, "values": {"electron_barrier_eV": 1.814, "hole_barrier_eV": -0.064, "work_function_of_slab_underside_eV": 5.621, "vacuum_level_change_on_adding_sheet_eV": -0.316, "rigid_work_of_separation_J_per_m2": 0.306, "spacing_between_outer_planes_A": 3.442}, "cells": [{"contact_thickness": "2 layers", "contact_strains": [-0.0052, -0.0052], "area_A2": 122.51, "weight": 0.48, "values": {"electron_barrier_eV": 1.807, "hole_barrier_eV": -0.058, "work_function_of_slab_underside_eV": 5.609, "vacuum_level_change_on_adding_sheet_eV": -0.309, "rigid_work_of_separation_J_per_m2": 0.311, "spacing_between_outer_planes_A": 3.436}, "largest_force_eV_per_A": 0.031, "structure_from_learned_potential": {"cell_A": [[-3.299, 11.427, 0.0], [-8.247, -8.57, 0.0], [0.0, 0.0, 30.69]], "symbols": ["W", "Se", "Se", "W", "Se", "Se", "W", "Se", "Se", "W", "Se", "Se", "W", "Se", "Se", "W", "Se", "Se", "W", "Se", "Se", "W", "Se", "Se", "W", "Se", "Se", "W", "Se", "Se", "W", "Se", "Se", "W", "Se", "Se", "W", "Se", "Se", "Se", "Se", "Se", "Se", "Se", "Se", "Se", "Se", "Se", "Se", "Se", "Se", "Ta", "Ta", "Ta", "Ta", "Ta", "Ta", "Ta", "Ta", "Ta", "Ta", "Ta", "Ta", "Se", "Se", "Se", "Se", "Se", "Se", "Se", "Se", "Se", "Se", "Se", "Se", "Se", "Se", "Se", "Se", "Se", "Se", "Se", "Se", "Se", "Se", "Se", "Se", "Ta", "Ta", "Ta", "Ta", "Ta", "Ta", "Ta", "Ta", "Ta", "Ta", "Ta", "Ta", "Se", "Se", "Se", "Se", "Se", "Se", "Se", "Se", "Se", "Se", "Se", "Se"], "positions_A": [[-14.209, -3.432, 22.021], [-14.214, -1.527, 23.683], [-14.209, -1.531, 20.352], [-15.866, -0.579, 22.016], [-15.866, 1.324, 23.685], [-15.871, 1.326, 20.356], [-17.519, 2.279, 22.025], [-17.515, 4.185, 23.69], [-17.513, 4.186, 20.369], [-12.565, -0.575, 22.017], [-12.565, 1.328, 23.683], [-12.566, 1.327, 20.35], [-14.218, 2.276, 22.02], [-14.211, 4.182, 23.685], [-14.217, 4.175, 20.356], [-15.861, 5.135, 22.026], [-15.859, 7.043, 23.686], [-15.855, 7.036, 20.358], [-10.919, 2.284, 22.016], [-10.915, 4.188, 23.679], [-10.911, 4.185, 20.347], [-12.565, 5.136, 22.014], [-12.563, 7.04, 23.679], [-12.565, 7.038, 20.347], [-14.211, 7.995, 22.017], [-14.215, 9.9, 23.683], [-14.212, 9.902, 20.351], [-7.618, 2.286, 22.026], [-7.617, 4.192, 23.685], [-7.605, 4.189, 20.356], [-9.266, 5.141, 22.013], [-9.269, 7.042, 23.678], [-9.265, 7.045, 20.346], [-10.919, 7.995, 22.012], [-10.921, 9.897, 23.684], [-10.922, 9.906, 20.354], [-12.569, 10.856, 22.02], [-12.569, 12.76, 23.686], [-12.563, 12.765, 20.356], [-0.117, -0.111, 16.851], [-1.763, 5.601, 16.851], [-2.594, 2.281, 16.838], [-3.409, -1.055, 16.842], [-4.244, -4.402, 16.85], [-4.241, 7.98, 16.854], [-5.078, 4.648, 16.839], [-5.887, 1.315, 16.818], [-6.702, -2.022, 16.843], [-7.54, -5.35, 16.848], [-8.373, 3.685, 16.837], [-9.182, 0.352, 16.844], [-2.037, 0.368, 15.178], [-3.691, 6.076, 15.186], [-4.513, 2.752, 15.168], [-5.336, -0.6, 15.17], [-6.164, -3.927, 15.178], [-6.167, 8.455, 15.187], [-6.999, 5.125, 15.176], [-7.823, 1.787, 15.169], [-8.636, -1.549, 15.18], [-9.462, -4.87, 15.177], [-10.296, 4.172, 15.178], [-11.115, 0.838, 15.188], [-0.118, -0.118, 13.517], [-1.77, 5.603, 13.516], [-2.589, 2.27, 13.51], [-3.409, -1.068, 13.515], [-4.24, -4.397, 13.516], [-4.243, 7.981, 13.524], [-5.069, 4.656, 13.513], [-5.891, 1.313, 13.509], [-6.716, -2.023, 13.511], [-7.541, -5.35, 13.513], [-8.37, 3.695, 13.511], [-9.196, 0.356, 13.515], [-4.673, 9.999, 10.332], [-3.024, 4.285, 10.332], [-3.849, 0.952, 10.332], [-4.673, -2.381, 10.332], [-8.797, 5.714, 10.332], [-5.498, 6.666, 10.332], [-6.323, 3.333, 10.332], [-7.147, 0.0, 10.332], [-7.972, -3.333, 10.332], [-8.797, -6.666, 10.332], [-9.621, 2.381, 10.332], [-10.446, -0.952, 10.332], [-1.924, 0.476, 8.674], [-3.574, 6.19, 8.674], [-4.398, 2.857, 8.674], [-5.223, -0.476, 8.674], [-6.048, -3.809, 8.674], [-6.048, 8.57, 8.674], [-6.872, 5.238, 8.674], [-7.697, 1.904, 8.674], [-8.522, -1.428, 8.674], [-9.346, -4.761, 8.674], [-10.171, 4.285, 8.674], [-10.996, 0.952, 8.674], [-4.673, 9.999, 7.0], [-3.024, 4.285, 7.0], [-3.849, 0.952, 7.0], [-4.673, -2.381, 7.0], [-8.797, 5.714, 7.0], [-5.498, 6.666, 7.0], [-6.323, 3.333, 7.0], [-7.147, 0.0, 7.0], [-7.972, -3.333, 7.0], [-8.797, -6.666, 7.0], [-9.621, 2.381, 7.0], [-10.446, -0.952, 7.0]]}, "structure_after_dft": {"cell_A": [[-3.299, 11.427, 0.0], [-8.247, -8.57, 0.0], [0.0, 0.0, 30.69]], "symbols": ["W", "Se", "Se", "W", "Se", "Se", "W", "Se", "Se", "W", "Se", "Se", "W", "Se", "Se", "W", "Se", "Se", "W", "Se", "Se", "W", "Se", "Se", "W", "Se", "Se", "W", "Se", "Se", "W", "Se", "Se", "W", "Se", "Se", "W", "Se", "Se", "Se", "Se", "Se", "Se", "Se", "Se", "Se", "Se", "Se", "Se", "Se", "Se", "Ta", "Ta", "Ta", "Ta", "Ta", "Ta", "Ta", "Ta", "Ta", "Ta", "Ta", "Ta", "Se", "Se", "Se", "Se", "Se", "Se", "Se", "Se", "Se", "Se", "Se", "Se", "Se", "Se", "Se", "Se", "Se", "Se", "Se", "Se", "Se", "Se", "Se", "Se", "Ta", "Ta", "Ta", "Ta", "Ta", "Ta", "Ta", "Ta", "Ta", "Ta", "Ta", "Ta", "Se", "Se", "Se", "Se", "Se", "Se", "Se", "Se", "Se", "Se", "Se", "Se"], "positions_A": [[-14.203, -3.429, 21.946], [-14.21, -1.523, 23.605], [-14.205, -1.53, 20.27], [-15.862, -0.579, 21.936], [-15.866, 1.323, 23.606], [-15.874, 1.326, 20.276], [-17.518, 2.28, 21.947], [-17.513, 4.184, 23.617], [-17.517, 4.186, 20.293], [-12.562, -0.573, 21.936], [-12.565, 1.33, 23.604], [-12.567, 1.33, 20.268], [-14.217, 2.274, 21.94], [-14.208, 4.18, 23.606], [-14.219, 4.174, 20.278], [-15.861, 5.133, 21.95], [-15.853, 7.043, 23.61], [-15.854, 7.034, 20.284], [-10.92, 2.288, 21.939], [-10.914, 4.192, 23.602], [-10.911, 4.191, 20.268], [-12.564, 5.137, 21.934], [-12.561, 7.041, 23.599], [-12.564, 7.04, 20.265], [-14.207, 7.997, 21.937], [-14.214, 9.901, 23.604], [-14.213, 9.905, 20.269], [-7.616, 2.288, 21.952], [-7.613, 4.196, 23.61], [-7.602, 4.191, 20.287], [-9.263, 5.144, 21.937], [-9.267, 7.046, 23.6], [-9.263, 7.046, 20.265], [-10.916, 7.996, 21.932], [-10.923, 9.897, 23.605], [-10.925, 9.909, 20.277], [-12.57, 10.859, 21.941], [-12.571, 12.763, 23.61], [-12.564, 12.772, 20.283], [-0.025, -0.011, 16.873], [-1.652, 5.706, 16.873], [-2.478, 2.374, 16.858], [-3.288, -0.936, 16.859], [-4.152, -4.311, 16.869], [-4.141, 8.079, 16.795], [-5.0, 4.757, 16.848], [-5.782, 1.42, 16.751], [-6.611, -1.916, 16.865], [-7.436, -5.254, 16.794], [-8.266, 3.798, 16.848], [-9.069, 0.42, 16.848], [-1.929, 0.482, 15.176], [-3.551, 6.097, 15.184], [-4.341, 2.907, 15.165], [-5.212, -0.581, 15.169], [-6.027, -3.767, 15.172], [-6.152, 8.57, 15.19], [-6.904, 5.232, 15.17], [-7.804, 1.914, 15.164], [-8.522, -1.475, 15.169], [-9.416, -4.744, 15.17], [-10.179, 4.199, 15.171], [-10.95, 1.007, 15.186], [-0.028, -0.018, 13.49], [-1.66, 5.711, 13.485], [-2.476, 2.362, 13.486], [-3.286, -0.949, 13.503], [-4.139, -4.304, 13.494], [-4.141, 8.082, 13.589], [-4.988, 4.763, 13.497], [-5.784, 1.417, 13.564], [-6.618, -1.914, 13.479], [-7.434, -5.253, 13.556], [-8.26, 3.806, 13.486], [-9.084, 0.428, 13.498], [-4.673, 9.999, 10.419], [-3.024, 4.285, 10.419], [-3.849, 0.952, 10.419], [-4.673, -2.381, 10.419], [-8.797, 5.714, 10.419], [-5.498, 6.666, 10.419], [-6.323, 3.333, 10.419], [-7.147, 0.0, 10.419], [-7.972, -3.333, 10.419], [-8.797, -6.666, 10.419], [-9.621, 2.381, 10.419], [-10.446, -0.952, 10.419], [-1.924, 0.476, 8.758], [-3.574, 6.19, 8.758], [-4.398, 2.857, 8.758], [-5.223, -0.476, 8.758], [-6.048, -3.809, 8.758], [-6.048, 8.57, 8.758], [-6.872, 5.238, 8.758], [-7.697, 1.904, 8.758], [-8.522, -1.428, 8.758], [-9.346, -4.761, 8.758], [-10.171, 4.285, 8.758], [-10.996, 0.952, 8.758], [-4.673, 9.999, 7.084], [-3.024, 4.285, 7.084], [-3.849, 0.952, 7.084], [-4.673, -2.381, 7.084], [-8.797, 5.714, 7.084], [-5.498, 6.666, 7.084], [-6.323, 3.333, 7.084], [-7.147, 0.0, 7.084], [-7.972, -3.333, 7.084], [-8.797, -6.666, 7.084], [-9.621, 2.381, 7.084], [-10.446, -0.952, 7.084]]}}, {"contact_thickness": "2 layers", "contact_strains": [0.0048, 0.0048], "area_A2": 197.9, "weight": 0.52, "values": {"electron_barrier_eV": 1.82, "hole_barrier_eV": -0.07, "work_function_of_slab_underside_eV": 5.633, "vacuum_level_change_on_adding_sheet_eV": -0.322, "rigid_work_of_separation_J_per_m2": 0.301, "spacing_between_outer_planes_A": 3.449}, "largest_force_eV_per_A": 0.046, "structure_from_learned_potential": {"cell_A": [[-4.948, 14.284, 0.0], [-9.896, -11.427, 0.0], [0.0, 0.0, 30.689]], "symbols": ["W", "Se", "Se", "W", "Se", "Se", "W", "Se", "Se", "W", "Se", "Se", "W", "Se", "Se", "W", "Se", "Se", "W", "Se", "Se", "W", "Se", "Se", "W", "Se", "Se", "W", "Se", "Se", "W", "Se", "Se", "W", "Se", "Se", "W", "Se", "Se", "W", "Se", "Se", "W", "Se", "Se", "W", "Se", "Se", "W", "Se", "Se", "W", "Se", "Se", "W", "Se", "Se", "W", "Se", "Se", "W", "Se", "Se", "Se", "Se", "Se", "Se", "Se", "Se", "Se", "Se", "Se", "Se", "Se", "Se", "Se", "Se", "Se", "Se", "Se", "Se", "Se", "Ta", "Ta", "Ta", "Ta", "Ta", "Ta", "Ta", "Ta", "Ta", "Ta", "Ta", "Ta", "Ta", "Ta", "Ta", "Ta", "Ta", "Ta", "Ta", "Se", "Se", "Se", "Se", "Se", "Se", "Se", "Se", "Se", "Se", "Se", "Se", "Se", "Se", "Se", "Se", "Se", "Se", "Se", "Se", "Se", "Se", "Se", "Se", "Se", "Se", "Se", "Se", "Se", "Se", "Se", "Se", "Se", "Se", "Se", "Se", "Se", "Se", "Ta", "Ta", "Ta", "Ta", "Ta", "Ta", "Ta", "Ta", "Ta", "Ta", "Ta", "Ta", "Ta", "Ta", "Ta", "Ta", "Ta", "Ta", "Ta", "Se", "Se", "Se", "Se", "Se", "Se", "Se", "Se", "Se", "Se", "Se", "Se", "Se", "Se", "Se", "Se", "Se", "Se", "Se"], "positions_A": [[-8.615, -8.178, 22.02], [-8.612, -6.275, 23.686], [-8.61, -6.276, 20.352], [-10.259, -5.321, 22.021], [-10.262, -3.418, 23.687], [-10.262, -3.415, 20.354], [-11.912, -2.466, 22.021], [-11.91, -0.561, 23.686], [-11.907, -0.565, 20.354], [-13.557, 0.393, 22.021], [-13.559, 2.296, 23.687], [-13.556, 2.297, 20.354], [-6.963, -5.326, 22.021], [-6.963, -3.42, 23.685], [-6.964, -3.422, 20.361], [-8.615, -2.465, 22.022], [-8.612, -0.56, 23.685], [-8.604, -0.557, 20.36], [-10.262, 0.392, 22.02], [-10.262, 2.294, 23.686], [-10.264, 2.297, 20.355], [-11.912, 3.249, 22.021], [-11.911, 5.154, 23.685], [-11.909, 5.158, 20.359], [-5.313, -2.467, 22.022], [-5.312, -0.562, 23.686], [-5.31, -0.566, 20.355], [-6.959, 0.393, 22.023], [-6.962, 2.296, 23.689], [-6.96, 2.295, 20.354], [-8.612, 3.243, 22.022], [-8.611, 5.151, 23.685], [-8.609, 5.145, 20.361], [-10.26, 6.106, 22.022], [-10.261, 8.009, 23.687], [-10.254, 8.009, 20.355], [-3.664, 0.39, 22.02], [-3.665, 2.295, 23.686], [-3.668, 2.299, 20.361], [-5.317, 3.25, 22.022], [-5.313, 5.154, 23.686], [-5.308, 5.154, 20.354], [-6.962, 6.105, 22.02], [-6.962, 8.008, 23.686], [-6.964, 8.01, 20.354], [-8.612, 8.963, 22.022], [-8.612, 10.867, 23.687], [-8.611, 10.866, 20.354], [-0.364, 0.39, 22.022], [-0.365, 2.295, 23.687], [-0.365, 2.29, 20.356], [-2.014, 3.246, 22.022], [-2.013, 5.152, 23.685], [-2.006, 5.151, 20.36], [-3.663, 6.105, 22.021], [-3.664, 8.008, 23.687], [-3.662, 8.007, 20.354], [-5.314, 8.958, 22.022], [-5.313, 10.866, 23.684], [-5.311, 10.866, 20.366], [-6.966, 11.821, 22.022], [-6.963, 13.723, 23.686], [-6.959, 13.725, 20.354], [-9.79, -7.966, 16.84], [-6.674, -6.468, 16.842], [-9.53, -4.517, 16.844], [-12.395, -2.553, 16.838], [-6.401, -3.002, 16.828], [-9.279, -1.059, 16.832], [-12.138, 0.901, 16.841], [-3.283, -1.507, 16.841], [-6.152, 0.449, 16.842], [-9.011, 2.407, 16.84], [-11.873, 4.35, 16.832], [-0.163, -0.001, 16.84], [-3.015, 1.95, 16.831], [-5.884, 3.905, 16.842], [-8.752, 5.87, 16.83], [-2.772, 5.414, 16.834], [-5.626, 7.366, 16.842], [-8.489, 9.318, 16.839], [-5.366, 10.824, 16.813], [-8.668, -6.315, 15.184], [-5.54, -4.817, 15.186], [-8.41, -2.865, 15.185], [-11.271, -0.902, 15.182], [-5.273, -1.348, 15.182], [-8.148, 0.607, 15.187], [-11.015, 2.546, 15.183], [-2.159, 0.145, 15.182], [-5.027, 2.097, 15.187], [-7.878, 4.054, 15.187], [-10.754, 6.019, 15.185], [-8.927, -9.78, 15.188], [-1.89, 3.611, 15.186], [-4.766, 5.567, 15.183], [-7.624, 7.518, 15.182], [-11.532, -4.361, 15.188], [-4.496, 9.009, 15.179], [-7.374, 10.974, 15.179], [-14.13, 1.063, 15.18], [-9.793, -7.972, 13.535], [-6.671, -6.465, 13.533], [-9.537, -4.512, 13.533], [-12.396, -2.559, 13.531], [-6.408, -3.008, 13.536], [-9.271, -1.054, 13.535], [-12.138, 0.9, 13.527], [-3.284, -1.504, 13.527], [-6.152, 0.451, 13.533], [-9.014, 2.407, 13.534], [-11.878, 4.359, 13.535], [-0.16, 0.003, 13.53], [-3.025, 1.957, 13.536], [-5.887, 3.906, 13.534], [-8.754, 5.861, 13.536], [-2.764, 5.413, 13.536], [-5.63, 7.366, 13.527], [-8.495, 9.32, 13.53], [-5.366, 10.825, 13.534], [-10.504, -6.165, 10.306], [-7.379, -4.661, 10.306], [-10.244, -2.706, 10.306], [-13.108, -0.752, 10.306], [-7.118, -1.203, 10.306], [-9.983, 0.752, 10.306], [-12.848, 2.706, 10.306], [-3.993, 0.301, 10.306], [-6.858, 2.255, 10.306], [-9.723, 4.21, 10.306], [-7.639, -8.119, 10.306], [-0.868, 1.804, 10.306], [-3.733, 3.759, 10.306], [-6.598, 5.714, 10.306], [-9.462, 7.668, 10.306], [-3.472, 7.217, 10.306], [-6.337, 9.172, 10.306], [-4.254, -3.158, 10.306], [-6.077, 12.63, 10.306], [-8.507, -6.315, 8.662], [-5.382, -4.812, 8.662], [-8.247, -2.857, 8.662], [-11.112, -0.902, 8.662], [-5.122, -1.353, 8.662], [-7.986, 0.601, 8.662], [-10.851, 2.556, 8.662], [-1.997, 0.15, 8.662], [-4.861, 2.105, 8.662], [-7.726, 4.06, 8.662], [-10.591, 6.014, 8.662], [-8.768, -9.773, 8.662], [-1.736, 3.609, 8.662], [-4.601, 5.563, 8.662], [-7.466, 7.518, 8.662], [-11.372, -4.36, 8.662], [-4.34, 9.022, 8.662], [-7.205, 10.976, 8.662], [-13.976, 1.052, 8.662], [-10.504, -6.165, 7.0], [-7.379, -4.661, 7.0], [-10.244, -2.706, 7.0], [-13.108, -0.752, 7.0], [-7.118, -1.203, 7.0], [-9.983, 0.752, 7.0], [-12.848, 2.706, 7.0], [-3.993, 0.301, 7.0], [-6.858, 2.255, 7.0], [-9.723, 4.21, 7.0], [-7.639, -8.119, 7.0], [-0.868, 1.804, 7.0], [-3.733, 3.759, 7.0], [-6.598, 5.714, 7.0], [-9.462, 7.668, 7.0], [-3.472, 7.217, 7.0], [-6.337, 9.172, 7.0], [-4.254, -3.158, 7.0], [-6.077, 12.63, 7.0]]}, "structure_after_dft": {"cell_A": [[-4.948, 14.284, 0.0], [-9.896, -11.427, 0.0], [0.0, 0.0, 30.689]], "symbols": ["W", "Se", "Se", "W", "Se", "Se", "W", "Se", "Se", "W", "Se", "Se", "W", "Se", "Se", "W", "Se", "Se", "W", "Se", "Se", "W", "Se", "Se", "W", "Se", "Se", "W", "Se", "Se", "W", "Se", "Se", "W", "Se", "Se", "W", "Se", "Se", "W", "Se", "Se", "W", "Se", "Se", "W", "Se", "Se", "W", "Se", "Se", "W", "Se", "Se", "W", "Se", "Se", "W", "Se", "Se", "W", "Se", "Se", "Se", "Se", "Se", "Se", "Se", "Se", "Se", "Se", "Se", "Se", "Se", "Se", "Se", "Se", "Se", "Se", "Se", "Se", "Se", "Ta", "Ta", "Ta", "Ta", "Ta", "Ta", "Ta", "Ta", "Ta", "Ta", "Ta", "Ta", "Ta", "Ta", "Ta", "Ta", "Ta", "Ta", "Ta", "Se", "Se", "Se", "Se", "Se", "Se", "Se", "Se", "Se", "Se", "Se", "Se", "Se", "Se", "Se", "Se", "Se", "Se", "Se", "Se", "Se", "Se", "Se", "Se", "Se", "Se", "Se", "Se", "Se", "Se", "Se", "Se", "Se", "Se", "Se", "Se", "Se", "Se", "Ta", "Ta", "Ta", "Ta", "Ta", "Ta", "Ta", "Ta", "Ta", "Ta", "Ta", "Ta", "Ta", "Ta", "Ta", "Ta", "Ta", "Ta", "Ta", "Se", "Se", "Se", "Se", "Se", "Se", "Se", "Se", "Se", "Se", "Se", "Se", "Se", "Se", "Se", "Se", "Se", "Se", "Se"], "positions_A": [[-8.617, -8.175, 21.944], [-8.61, -6.273, 23.611], [-8.61, -6.274, 20.271], [-10.254, -5.317, 21.944], [-10.263, -3.414, 23.61], [-10.263, -3.412, 20.275], [-11.912, -2.466, 21.941], [-11.909, -0.561, 23.606], [-11.908, -0.566, 20.272], [-13.555, 0.392, 21.939], [-13.557, 2.295, 23.607], [-13.554, 2.298, 20.272], [-6.96, -5.327, 21.943], [-6.964, -3.419, 23.608], [-6.97, -3.422, 20.287], [-8.615, -2.462, 21.946], [-8.609, -0.555, 23.608], [-8.602, -0.553, 20.286], [-10.261, 0.394, 21.941], [-10.263, 2.296, 23.608], [-10.266, 2.298, 20.274], [-11.91, 3.252, 21.942], [-11.91, 5.157, 23.608], [-11.912, 5.165, 20.287], [-5.313, -2.467, 21.942], [-5.308, -0.563, 23.608], [-5.309, -0.566, 20.275], [-6.954, 0.395, 21.944], [-6.961, 2.297, 23.61], [-6.96, 2.297, 20.271], [-8.612, 3.242, 21.944], [-8.608, 5.15, 23.608], [-8.611, 5.143, 20.285], [-10.256, 6.109, 21.945], [-10.256, 8.012, 23.609], [-10.253, 8.011, 20.275], [-3.662, 0.392, 21.94], [-3.667, 2.296, 23.608], [-3.672, 2.302, 20.283], [-5.317, 3.254, 21.944], [-5.311, 5.158, 23.608], [-5.308, 5.158, 20.274], [-6.96, 6.106, 21.94], [-6.961, 8.011, 23.605], [-6.966, 8.011, 20.271], [-8.609, 8.966, 21.94], [-8.609, 10.869, 23.606], [-8.614, 10.87, 20.271], [-0.36, 0.39, 21.941], [-0.364, 2.293, 23.61], [-0.367, 2.291, 20.276], [-2.013, 3.244, 21.946], [-2.01, 5.153, 23.609], [-2.003, 5.15, 20.29], [-3.66, 6.107, 21.943], [-3.665, 8.011, 23.607], [-3.663, 8.007, 20.271], [-5.313, 8.96, 21.939], [-5.312, 10.868, 23.604], [-5.313, 10.868, 20.283], [-6.963, 11.823, 21.939], [-6.96, 13.725, 23.606], [-6.957, 13.729, 20.272], [-9.66, -7.989, 16.806], [-6.532, -6.454, 16.787], [-9.409, -4.503, 16.8], [-12.24, -2.538, 16.835], [-6.275, -2.989, 16.868], [-9.153, -1.08, 16.847], [-11.988, 0.901, 16.844], [-3.157, -1.49, 16.85], [-6.002, 0.473, 16.805], [-8.875, 2.377, 16.812], [-11.733, 4.344, 16.883], [-0.058, 0.016, 16.831], [-2.854, 1.965, 16.838], [-5.783, 3.917, 16.796], [-8.638, 5.897, 16.835], [-2.645, 5.413, 16.88], [-5.507, 7.354, 16.845], [-8.355, 9.297, 16.839], [-5.229, 10.826, 16.743], [-8.555, -6.321, 15.163], [-5.39, -4.698, 15.175], [-8.232, -2.838, 15.172], [-11.113, -0.871, 15.168], [-5.141, -1.412, 15.17], [-8.011, 0.526, 15.174], [-10.925, 2.602, 15.171], [-2.07, 0.15, 15.168], [-4.825, 2.137, 15.174], [-7.838, 4.081, 15.176], [-10.64, 5.94, 15.174], [-8.696, -9.828, 15.178], [-1.792, 3.674, 15.174], [-4.554, 5.601, 15.17], [-7.475, 7.497, 15.167], [-11.492, -4.413, 15.176], [-4.315, 8.921, 15.171], [-7.332, 10.994, 15.172], [-13.936, 1.137, 15.172], [-9.666, -8.0, 13.542], [-6.519, -6.456, 13.558], [-9.413, -4.495, 13.546], [-12.24, -2.543, 13.517], [-6.28, -2.996, 13.476], [-9.145, -1.074, 13.492], [-11.988, 0.898, 13.504], [-3.153, -1.49, 13.498], [-5.999, 0.471, 13.546], [-8.874, 2.376, 13.541], [-11.737, 4.354, 13.464], [-0.049, 0.017, 13.522], [-2.861, 1.97, 13.503], [-5.783, 3.919, 13.556], [-8.638, 5.885, 13.504], [-2.634, 5.411, 13.463], [-5.507, 7.356, 13.501], [-8.357, 9.302, 13.513], [-5.229, 10.828, 13.583], [-10.504, -6.165, 10.414], [-7.379, -4.661, 10.414], [-10.244, -2.706, 10.414], [-13.108, -0.752, 10.414], [-7.118, -1.203, 10.414], [-9.983, 0.752, 10.414], [-12.848, 2.706, 10.414], [-3.993, 0.301, 10.414], [-6.858, 2.255, 10.414], [-9.723, 4.21, 10.414], [-7.639, -8.119, 10.414], [-0.868, 1.804, 10.414], [-3.733, 3.759, 10.414], [-6.598, 5.714, 10.414], [-9.462, 7.668, 10.414], [-3.472, 7.217, 10.414], [-6.337, 9.172, 10.414], [-4.254, -3.158, 10.414], [-6.077, 12.63, 10.414], [-8.507, -6.315, 8.763], [-5.382, -4.812, 8.763], [-8.247, -2.857, 8.763], [-11.112, -0.902, 8.763], [-5.122, -1.353, 8.763], [-7.986, 0.601, 8.763], [-10.851, 2.556, 8.763], [-1.997, 0.15, 8.763], [-4.861, 2.105, 8.763], [-7.726, 4.06, 8.763], [-10.591, 6.014, 8.763], [-8.768, -9.773, 8.763], [-1.736, 3.609, 8.763], [-4.601, 5.563, 8.763], [-7.466, 7.518, 8.763], [-11.372, -4.36, 8.763], [-4.34, 9.022, 8.763], [-7.205, 10.976, 8.763], [-13.976, 1.052, 8.763], [-10.504, -6.165, 7.102], [-7.379, -4.661, 7.102], [-10.244, -2.706, 7.102], [-13.108, -0.752, 7.102], [-7.118, -1.203, 7.102], [-9.983, 0.752, 7.102], [-12.848, 2.706, 7.102], [-3.993, 0.301, 7.102], [-6.858, 2.255, 7.102], [-9.723, 4.21, 7.102], [-7.639, -8.119, 7.102], [-0.868, 1.804, 7.102], [-3.733, 3.759, 7.102], [-6.598, 5.714, 7.102], [-9.462, 7.668, 7.102], [-3.472, 7.217, 7.102], [-6.337, 9.172, 7.102], [-4.254, -3.158, 7.102], [-6.077, 12.63, 7.102]]}}], "notes_on_the_results": {"notes": ["in the first cell, the contact's top layer has distorted, by up to 0.10 Å, as in a charge density wave that fits this cell or by the sheet's pull, while the slab's bottom was held flat, so the barriers and the step in the vacuum level include any change that this makes in the contact", "in the second cell, the contact's top layer has distorted, by up to 0.11 Å, as in a charge density wave that fits this cell or by the sheet's pull, while the slab's bottom was held flat, so the barriers and the step in the vacuum level include any change that this makes in the contact", "in the slab's own method the sheet's valence edge lies at −0.06 eV from the Fermi level, so with 0.1 eV of smearing holes enter that band and hold the Fermi level there; the hole barrier uses HSE06's edge with its spin–orbit shift, which lies at +0.12 eV from that one"]}, "run_times": ["starting structure from the learned potential PET-MAD, 2 runs (111 to 177 atoms): 33 to 43 s each on 16 vCPUs (Intel Xeon).", "r²SCAN+rVV10 relaxation in our DFT code, 2 runs (111 to 177 atoms): 2,165 to 5,707 s each on 60 vCPUs (AMD EPYC).", "r²SCAN+rVV10 single point in our DFT code, 2 runs (111 to 177 atoms): 194 to 276 s each on 60 vCPUs (AMD EPYC).", "r²SCAN+rVV10 single points on the whole and its two parts in our DFT code (111 atoms): 143 s on 60 vCPUs (AMD EPYC).", "r²SCAN+rVV10 single points on the whole and its two parts in our DFT code (177 atoms): 483 s on 60 vCPUs (AMD EPYC)."]}